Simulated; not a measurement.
{"formula": "Ba2CeWO6", "space_group": "P-1", "property": "refractive index and optical absorption", "method": {"name": "r²SCAN+U by independent particles, moved to HSE06's gap, without excitons, local fields, phonons or spin–orbit coupling", "program": "dft", "known_error": "We have no test on magnets, and in our tests on 54 other crystals with direct gaps over 1.2 eV, it missed the refractive index measured below the gap by 3% on average."}, "notes": ["Spin–orbit coupling, which is left out, splits a partly filled f shell, and may change the gap and this spectrum markedly.", "The onsets share the error of HSE06's gap. In our one test on a magnet of a 4d or 5d metal HSE06's gap was about 2 eV wider than the measured one, and in 44 magnetic insulators of 3d metals it missed by 0.7 eV on average.", "The remaining notes are on the crystal's structure and ground state.", "An order of f orbitals can distort a crystal far more here than it really does.", "The gap in r²SCAN+U may be too narrow, but a U on Mo or W can also open a gap in a crystal that is really a metal.", "The magnetic orders were compared without spin–orbit coupling, which is strong on W, and can change which is lowest.", "r²SCAN+U can choose the wrong magnetic order, or give one to a crystal that really has none."], "caution": "Some of these results are doubtful; see the notes after them.", "structure": {"cell": {"a": 6.018, "b": 6.069, "c": 6.091, "alpha": 59.88, "beta": 60, "gamma": 88.98}, "sites": [["Ba", "2i", 0.2452, 0.7405, 0.5077], ["Ce", "1a", 0, 0, 0], ["W", "1e", 0.5, 0.5, 0], ["O", "2i", 0.226, 0.3051, 1.0056], ["O", "2i", 0.2479, 0.3019, 0.4638], ["O", "2i", 0.3389, 0.7828, 0.9515]], "relaxed_in": "r²SCAN+U (U = 1 eV on Ce and 3 eV on W)", "starting_structure": "a calculated one from the Alexandria database"}, "values": {"refractive_index_at_long_wavelengths": 2.12, "electronic_permittivity": 4.49, "refractive_index_at_589_nm": 2.2, "refractive_index_at_589_nm_by_polarisation": {"at 36° from a": 2.18, "at 16° from c": 2.21, "at 54° from b": 2.21}, "birefringence_at_long_wavelengths": 0.039, "birefringence_at_589_nm": 0.029, "abbe_number": null, "onset_of_direct_absorption_at_1_per_μm_eV": 2.54, "onset_above_band_gap_eV": 1.49, "onset_of_direct_absorption_at_10_per_μm_eV": 3.38, "direct_absorption_at_589_nm_per_μm": 0.34, "efficiency_of_an_ideal_solar_cell_0.5_μm_thick_by_direct_absorption_percent": 6.0}, "ground_state": {"method": "r²SCAN+U", "program": "dft", "energy_above_hull_meV_per_atom": 21, "magnetic_order": "antiferromagnetic"}, "notes_on_the_results": {"notes": ["Every transition is moved up by 0.68 eV, which makes the least direct gap 1.12 eV, as in HSE06. The band gap in HSE06 is 1.06 eV, and without phonons nothing is absorbed between the two.", "The transition across r²SCAN+U's least direct gap is forbidden or nearly so: its Kane energy 2|p|²/m is under 0.01 eV. No transition at that point up to 3.0 eV higher has a mean Kane energy of 1 eV.", "Direct absorption that is under 1 per μm, but can still matter in a thick piece, begins at the least direct gap of 1.12 eV.", "Some polarisation reaches 1 per μm at 2.52 eV, and each has done so by 3.14 eV. But they don't all reach it at once until 3.60 eV.", "Up to 8 eV, the mean ε₂, smoothed by 0.1 eV, has peaks of 1.5 at 3.5 eV and 4.6 at 6.3 eV.", "Light of 589 nm lies above the direct gap, so the index there is the real part of a complex one, which we haven't tested and which can change fast with the wavelength. The mean index rises by 0.0649 from 656 to 486 nm, for an Abbe number of 18.5, which doesn't count, since the crystal absorbs at or near those wavelengths.", "Sunlight (AM1.5G) offers 45.4 mA/cm² above the band gap of 1.06 eV, of which a film 500 nm thick on a mirror, with no reflection at its front, absorbs 9.0 by direct transitions. With only the radiative loss of a perfect absorber with that gap, a film's efficiency would be 6.0%. That is as uncertain as the absorption near the edge.", "The shift exceeds the gap that it corrects, so the strength of the absorption near the edge is uncertain. Where that absorption is strong, the index is uncertain too, even at long wavelengths. In a magnet one shift for all transitions is crude, and those within an ion's own shell, which colour many such crystals, are missing. If p, d or f levels of W form a band edge, spin–orbit coupling mixes them, which can brighten a weak or forbidden transition, though not one that parity forbids, and can shrink the spread between polarisations. r²SCAN+U misplaces the f levels of Ce, so the transitions from or to them are unreliable.", "HSE06 can hold up moments and open a false gap in a compound of a 4d or 5d metal that is really a metal, as many ruthenates and molybdates are.", "The remaining notes are on the crystal's structure and ground state.", "One compound that might be among its lowest competing phases, Ce₁₆O₂₇ (from the Materials Project, space group P1, with 86 atoms in its primitive cell), went uncalculated, so the energy above the hull may be too low.", "The lowest calculated mixture of competing phases rests on the fitted energy of W, with which that metal's compounds are usually off by 0.1 eV for each of its atoms, and seldom by over 0.3. Alloys and other metal-rich compounds of W are left out in r²SCAN+U, and one of them might lower the mixture."]}, "run_times": {"this_property": ["HSE06 single point with band energies, 2 runs (20 atoms, 24 k-points, bands at 7 k-points, spin-polarised): 14 to 17 min each on 16 vCPUs (Intel Xeon).", "PBEsol+U single point, 2 runs (20 atoms, 8 k-points, spin-polarised): 28 to 42 s each on 4 vCPUs (Intel Xeon).", "PBEsol+U search for the lowest filling of the orbitals (20 atoms, 8 k-points, spin-polarised, light settings): 2.4 min on 4 vCPUs (Intel Xeon).", "r²SCAN+U single point with independent-particle optics, 2 runs (20 atoms, 108 k-points, spin-polarised): 2.4 min (1 k-point for the optics, 78 empty bands) and 51 min (120 empty bands, k·p interpolation between the k-points) on 16 vCPUs (Intel Xeon).", "Together these used 23 vCPU-hours."]}}